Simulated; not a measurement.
{"formula": "CaFe4(PO4)4", "space_group": "P-1", "property": "electric field gradients and quadrupole couplings", "method": {"name": "r²SCAN+U (U = 2.5 eV on Fe)", "program": "dft", "known_error": "In our tests on 74 crystals, none a known magnet or with a U, 83 quadrupole couplings lay typically 10% from the measured ones, but small ones can be far off, and in four salts with nearly degenerate d orbitals Fe's Mössbauer splittings were mostly 1.6 to 3 times too large."}, "notes": ["The gradients are for atoms at rest. Vzz is the tensor's principal value of largest size. A coupling is the size of eQVzz/h, for the isotope's tabulated quadrupole moment Q (Stone, IAEA, INDC(NDS)-0833, 2021). A site's number counts its element's sites in the structure's order.", "The gradients are those of the magnetic state, whose order, uneven filling of the orbitals or slight distortion can give a site a gradient or an asymmetry that the structure's symmetry forbids. Where it makes a site's atoms differ, the largest is given. An NQR line leaves out the hyperfine field of that order, which would split it.", "The remaining notes are on the crystal's structure and ground state.", "In our tests on oxides, the gap in r²SCAN with a U missed measured ones by 0.5 eV on average, and was about as often too wide as too narrow.", "r²SCAN+U can choose the wrong magnetic order, or give one to a crystal that really has none."], "caution": "Some of these results are doubtful; see the notes after them.", "values": {"sites": {"Ca": {"Vzz_1e21_V_per_m2": 5.38, "asymmetry": 0.47, "isotope": "43Ca", "quadrupole_coupling_size_MHz": 5.31, "highest_NQR_line_MHz": 1.11}, "Fe1": {"Vzz_1e21_V_per_m2": -3.4, "asymmetry": 0.47}, "Fe2": {"Vzz_1e21_V_per_m2": 16.3, "asymmetry": 0.31}, "P1": {"Vzz_1e21_V_per_m2": 1.25, "asymmetry": 0.92}, "P2": {"Vzz_1e21_V_per_m2": 0.76, "asymmetry": 0.86}, "O1": {"Vzz_1e21_V_per_m2": 8.48, "asymmetry": 0.79, "Vzz_axis": "towards a neighbouring P", "isotope": "17O", "quadrupole_coupling_size_MHz": 5.25, "highest_NQR_line_MHz": 1.44}, "O2": {"Vzz_1e21_V_per_m2": 9.36, "asymmetry": 0.29, "Vzz_axis": "towards a neighbouring P", "isotope": "17O", "quadrupole_coupling_size_MHz": 5.79, "highest_NQR_line_MHz": 1.71}, "O3": {"Vzz_1e21_V_per_m2": 9.4, "asymmetry": 0.36, "Vzz_axis": "towards a neighbouring P", "isotope": "17O", "quadrupole_coupling_size_MHz": 5.82, "highest_NQR_line_MHz": 1.7}, "O4": {"Vzz_1e21_V_per_m2": 10.8, "asymmetry": 0.04, "Vzz_axis": "towards a neighbouring P", "isotope": "17O", "quadrupole_coupling_size_MHz": 6.67, "highest_NQR_line_MHz": 2.0}, "O5": {"Vzz_1e21_V_per_m2": 7.77, "asymmetry": 0.23, "Vzz_axis": "towards a neighbouring P", "isotope": "17O", "quadrupole_coupling_size_MHz": 4.81, "highest_NQR_line_MHz": 1.43}, "O6": {"Vzz_1e21_V_per_m2": 8.81, "asymmetry": 0.39, "Vzz_axis": "towards a neighbouring P", "isotope": "17O", "quadrupole_coupling_size_MHz": 5.45, "highest_NQR_line_MHz": 1.59}, "O7": {"Vzz_1e21_V_per_m2": 9.27, "asymmetry": 0.16, "Vzz_axis": "towards a neighbouring P", "isotope": "17O", "quadrupole_coupling_size_MHz": 5.74, "highest_NQR_line_MHz": 1.71}, "O8": {"Vzz_1e21_V_per_m2": 10.5, "asymmetry": 0.24, "Vzz_axis": "towards a neighbouring P", "isotope": "17O", "quadrupole_coupling_size_MHz": 6.52, "highest_NQR_line_MHz": 1.93}}}, "structure": {"cell": {"a": 5.398, "b": 7.743, "c": 8.493, "alpha": 81.75, "beta": 88.9, "gamma": 74.87}, "sites": [["Ca", "1a", 0, 0, 0], ["Fe", "2i", 0.1346, 0.2783, 0.4708], ["Fe", "2i", 0.4293, 0.3232, 0.9602], ["P", "2i", 0.1369, 0.6473, 0.201], ["P", "2i", 0.295, 0.8596, 0.6846], ["O", "2i", 0.0643, 0.5711, 0.3702], ["O", "2i", 0.0835, 0.757, 0.6845], ["O", "2i", 0.1101, 0.275, 0.9029], ["O", "2i", 0.1873, 0.0559, 0.6081], ["O", "2i", 0.2677, 0.8012, 0.198], ["O", "2i", 0.3292, 0.5018, 0.1247], ["O", "2i", 0.3574, 0.8613, 0.8602], ["O", "2i", 0.4753, 0.2392, 0.4044]], "relaxed_in": "r²SCAN+U (U = 2.5 eV on Fe)", "starting_structure": "a calculated one from the Materials Project"}, "ground_state": {"method": "r²SCAN+U", "program": "dft", "energy_above_hull_meV_per_atom": 71, "magnetic_order": "antiferromagnetic"}, "notes_on_the_results": {"notes": ["By Löwdin's projections, O3's p orbital along the axis of Vzz holds 1.58 electrons, and the two across it 1.80 each on average; O4's p orbital along the axis of Vzz holds 1.57 electrons, and the two across it 1.80 each on average; O8's p orbital along the axis of Vzz holds 1.57 electrons, and the two across it 1.80 each on average. These counts move charge from anions to cations, so they compare only between sites with like neighbours, and to about 0.03 electron. In our tests such counts followed large changes of a gradient, but not always those of about 10%.", "Where the asymmetry is near 1, Vzz's sign and axis say little.", "The remaining notes are on the crystal's structure and ground state.", "The crystal's relaxation began in space group P1 with 25 atoms in the primitive cell, and ended within 0.03 Å of the higher symmetry of space group P-1.", "The electrons with a U may settle in several states, and this is the lowest that a search found in this cell."]}, "run_times": {"this_property": ["r²SCAN+U single point with electric field gradients (50 atoms, 56 k-points, spin-polarised): 5.0 min on 16 vCPUs (Intel Xeon).", "r²SCAN+U single point (50 atoms, 56 k-points, spin-polarised): 6.6 min on 16 vCPUs (Intel Xeon).", "Together these used 3.1 vCPU-hours."]}}